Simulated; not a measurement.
{"formula": "SrBi2SnO6", "space_group": "R3", "property": "large polarons", "method": {"name": "r²SCAN, by Fröhlich's model and Feynman's solution of it, from the band masses, the Born charges and the vibrations at Γ", "program": "dft", "known_error": "In our tests on six simple semiconductors and halides, the electrons' coupling lay within 20% of the value that follows from measurements in five (listed by Devreese, arXiv:cond-mat/0004497) and was half of it in CuCl (whose measured phonon we took from memory), and holes, edges of d or f bands and compounds of Pb, Bi or Po weren't tested."}, "notes": ["Spin–orbit coupling is left out. Where an edge is made of the levels of Bi or Sn, other than s levels, it can change that carrier's mass severalfold, and the other values change with the mass.", "Masses are in electron masses, at the polar phonons' energy from each band edge, and α is the Fröhlich coupling. The model leaves out short-range forces, which can trap a carrier whatever its α.", "Here k is in the reciprocal vectors of the cell that is given.", "The remaining notes are on the crystal's structure and ground state.", "With spin–orbit coupling a gap in r²SCAN is usually too narrow, so it needn't be nearer the real one than the gap without."], "caution": "Some of these results are doubtful; see the notes after them.", "values": {"electron_frohlich_coupling": 3.3, "electron_polaron_binding_meV": 180, "electron_polaron_mass_m_e": 2.7, "hole_frohlich_coupling": null, "hole_polaron_binding_meV": null, "hole_polaron_mass_m_e": null, "mean_longitudinal_polar_phonon_meV": 52}, "structure": {"cell": {"a": 6.002, "c": 15.032}, "sites": [["Sr", "3a", 0, 0, 0], ["Bi", "3a", 0, 0, 0.2215], ["Bi", "3a", 0, 0, 0.7227], ["Sn", "3a", 0, 0, 0.5153], ["O", "9b", 0.0041, 0.4045, 0.7881], ["O", "9b", 0.0768, 0.6665, 0.281]], "relaxed_in": "r²SCAN", "starting_structure": "a calculated one from the Alexandria database"}, "ground_state": {"method": "r²SCAN", "program": "dft", "energy_above_hull_meV_per_atom": 87, "magnetic_order": "none"}, "notes_on_the_results": {"notes": ["ε∞ is 5.08 and ε₀ is 37.2, and 1/ε∞ − 1/ε₀, as a mean over directions, is 0.170. The longitudinal polar modes that screen most lie between 25 and 71 meV.", "Electrons, at the zone-boundary point k = (0, 0.5, 1): the conductivity mass is 1.2, and α uses ⟨√m⟩² = 1.4. Summed over the polar modes, α is 3.30, and with a mean phonon of 52 meV the length √(ħ/2mω) is 7.3 Å. The polaron is bound by 180 meV, and its mass is 2.7. With the band's anisotropy, the coupling adds to the polaron's mass, to first order, as α = 3.79 would in a round band. By direction and band, the masses run from about 0.70 to 3.2 or more, so one mass stands for them only roughly.", "Holes, at Γ: the conductivity mass is 11, and α uses ⟨√m⟩² = 9.7. Summed over the polar modes, α is 8.77, and with a mean phonon of 52 meV the length √(ħ/2mω) is 2.7 Å. The polaron is bound by 578 meV, and its mass is 670. The polaron's binding and mass are unsure, since so strongly coupled a carrier may well trap itself and hop, which a large polaron's model doesn't describe. Many carriers would lie further from the edge than the band was followed, so the conductivity mass and the polaron's mass are rough. None of these numbers for the holes counts as a value, since in r²SCAN another valley at a point near k = (0.65, −0.45, 0.62), or a flat stretch of the band, lies within 0.05 eV of their edge, and the model leaves that out.", "Each band within 0.12 eV of an edge is calculated out to 0.4 Å⁻¹ from it, and interpolated smoothly between the calculated directions. The conductivity mass is from the carriers' mean squared speed in those bands, by Boltzmann's weights. Their kT is set to two fifths of the phonons' energy, so that a parabolic band's current would be carried at that energy.", "For the coupling and the range of masses, a band is taken as a parabola in each direction, which understates α and the polaron's mass where it flattens further out. Where it doesn't reach the phonons' energy, the parabola is fitted where it comes nearest to that, and is rough. In the coupling, a split-off band counts by its Boltzmann factor at 300 K, or is left out if it's over 0.04 eV away and flat in some direction. A polaron's mass is the conductivity mass times the factor that Feynman's whole solution gives for the ellipsoid that best fits its band.", "In this method a strain lowers the structure's energy, so it is mechanically unstable, and these values are for it undistorted.", "The remaining notes are on the crystal's structure and ground state.", "Without spin–orbit coupling, a wide gap in r²SCAN of an oxide of Bi is typically within about 10% of the measured edge of absorption."]}, "run_times": {"this_property": ["r²SCAN DFPT Γ-point phonons, permittivity and Born charges with their ground state (10 atoms, 4×4×4 k-mesh, further k-points of its own for the field's response): 18 s on 16 vCPUs (AMD EPYC).", "r²SCAN single point with band energies (10 atoms, 4×4×4 k-mesh, bands at 189 k-points): 10 s on 16 vCPUs (AMD EPYC).", "r²SCAN single point with band energies, 3 runs (10 atoms, 4×4×4 k-mesh): from 8 s (bands at 15 k-points) to 67 s (bands at 77 k-points) on 4 vCPUs, summing to 85 s.", "r²SCAN single point with band energies (10 atoms, 4×4×4 k-mesh, bands at 15 k-points): 21 s on 4 vCPUs (Intel Xeon).", "Together these used 15 vCPU-minutes."]}}